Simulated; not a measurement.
{"formula": "Nb3TeICl6", "space_group": "P3m1", "property": "band gap", "method": {"name": "HSE06, without phonons or spin–orbit coupling, but for the values that name the coupling", "program": "dft", "known_error": "We have no test on such crystals, and in our tests on other compounds of early transition metals HSE06 was usually wider than the measured gap, mostly an edge of absorption, by 0.4 to 1.0 eV."}, "notes": ["The change that spin–orbit coupling makes to the gap is from HSE06 made self-consistent with it."], "structure": {"cell": {"a": 7.022, "c": 6.645}, "sites": [["Nb", "3d", 0.1379, 0.8621, 0], ["Te", "1a", 0, 0, 0.3203], ["I", "1b", "1/3", "2/3", 0.7284], ["Cl", "3d", 0.4976, 0.5024, 0.1898], ["Cl", "3d", 0.8357, 0.1643, 0.7688]], "relaxed_in": "r²SCAN+rVV10", "starting_structure": "a calculated one, made by putting other elements into a structure from the Materials Project or the Crystallography Open Database and relaxing it with the learned potential PET-OMat"}, "values": {"band_gap_eV": 1.57, "gap_type": "direct", "valence_top_at": "M", "conduction_bottom_at": "M", "least_direct_gap_eV": 1.57, "band_gap_with_spin_orbit_eV": 1.56, "least_direct_gap_with_spin_orbit_eV": 1.56}, "ground_state": {"method": "r²SCAN+rVV10", "program": "dft", "energy_above_hull_meV_per_atom": 8, "band_gap_eV": 0.89, "band_gap_with_spin_orbit_eV": 0.89, "magnetic_order": "none"}, "run_times": {"this_property": ["HSE06 single point with band energies, 2 runs (11 atoms): 24 s (18 k-points, bands at 1 k-point) and 49 s (4×4×4 k-mesh, bands at 2 k-points) on 16 vCPUs (Intel Xeon).", "HSE06+SOC single point with band energies (11 atoms, 18 k-points, bands at 1 k-point): 2.0 min on 16 vCPUs (Intel Xeon).", "Together these used 52 vCPU-minutes."]}}